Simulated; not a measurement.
{"formula": "La4Mg3Rh2", "space_group": "P2/m", "property": "optical response and colour of a metal", "method": {"name": "r²SCAN", "program": "dft", "known_error": "In our tests on 21 metals, its reflectance near 633 nm missed the measured one by 4 percentage points in the median, but by 19 to 28 in copper, TiN and AuAl₂, and in an earlier test by 38 in VN."}, "notes": ["The spectrum is that of independent particles, without local fields or spin–orbit coupling. The free electrons' damping isn't calculated, but taken as 0.1 eV. The transitions between bands are smeared by 0.1 eV, and their lifetimes, which would smooth peaks and dips, are left out.", "A reflectance is a flat surface's at normal incidence, and the colour is that of its mirror reflection in daylight. They and ε are means over polarisations. The film is free-standing and has that mean ε, and the sunlight is AM1.5G. The sphere is far smaller than the wavelength, and a value for a range is a mean over photon energy.", "r²SCAN misplaces the f levels of La, so the transitions from or to them are unreliable.", "The lowest plasmon is taken as the first energy at which ε₁ rises through zero with an ε₂ under 2, or under 5 if that zero is sharp. The strongest peak of energy loss can lie far higher. Over 8 eV ε₁ often grazes zero, so the plasmon can be many eV wide, and another zero could have counted. Its energy hasn't been tested against measurement."], "structure": {"cell": {"a": 7.82, "b": 3.926, "c": 8.594, "beta": 107.76}, "sites": [["La", "2m", 0.0818, 0, 0.7161], ["La", "2m", 0.3979, 0, 0.172], ["Mg", "1b", 0, 0.5, 0], ["Mg", "2n", 0.3045, 0.5, 0.5104], ["Rh", "2n", 0.3235, 0.5, 0.8705]], "relaxed_in": "r²SCAN", "starting_structure": "a calculated one, made by putting other elements into a structure from the Materials Project or the Crystallography Open Database and relaxing it with the learned potential PET-OMat"}, "values": {"unscreened_plasma_energy_of_free_electrons_eV": 2.64, "least_unscreened_plasma_energy_over_polarisations_eV": 1.92, "polarisation_of_plasmon_and_onset": "in the direction in which the crystal conducts best", "lowest_plasmon_eV": 11.3, "interband_onset_eV": null, "reflectance_percent": {"450 nm": 49, "550 nm": 55, "633 nm": 58, "650 nm": 57}, "permittivity_at_633_nm": {"ε1": -4.7, "ε2": 18}, "interband_ε2": {"0.5 eV": 83, "0.75 eV": 48, "1 eV": 36, "1.25 eV": 27, "1.5 eV": 22, "2 eV": 18, "3 eV": 9.7, "5 eV": 6.0}, "plasmonic_quality_−ε1/ε2_at_633_nm": 0.26, "colour_CIELAB": {"L*": 79, "a*": 0, "b*": 6, "C*": 6}, "sunlight_absorbed_by_an_opaque_piece_percent": 41, "daylight_through_a_10_nm_film_percent": 30, "width_of_hyperbolic_range_eV": 0.0, "absorption_of_a_small_sphere_in_water_um2_per_um3": {"400 to 700 nm": 21, "700 to 1350 nm": 5.9}, "mean_interband_ε2_from_800_to_2500_nm": 39}, "ground_state": {"method": "r²SCAN", "program": "dft", "energy_above_hull_meV_per_atom": 17, "magnetic_order": "none"}, "notes_on_the_results": {"notes": ["The free electrons' plasma energy is 2.64 eV (3.3 along b, 2.6 nearly perpendicular to the bc plane and 1.9 at 3° from c). The plasmon is given for light polarised in the direction in which the crystal conducts best. With the transitions between bands, the lowest plasmon lies at 11.30 eV, where that polarisation's ε₁ rises through zero and ε₂, with the free electrons' part, is 0.46.", "For light polarised in the direction in which the crystal conducts best, the ε₂ of the transitions between bands is already over 1 at 0.3 eV, the lowest energy that is looked at, so no onset is given. A clear window, in which it stays under 1 just above the plasmon, is looked for only where the plasmon lies under 5 eV.", "At 633 nm, depending on the polarisation, the reflectance runs from 54 to 62%, a contrast of 8 points.", "The absorption of a small sphere of it in water has no strong, clear peak between 0.5 and 5 eV, but rises to 89 μm² per μm³ by 5 eV. The sphere's plasmon needs ε₁ near −3.5 and a small ε₂.", "From 0.3 eV, the lowest energy that is looked at, to 0.53 eV, ε₁ is negative for one polarisation and positive for another. But to count as hyperbolic it has to be larger in size than ε₂ in both, and no such range is 0.05 eV wide. Within that stretch it comes nearest at 0.34 eV, where ε is −54 + 133i along b and 20 + 106i at 8° from c."]}, "run_times": {"this_property": ["r²SCAN single point with independent-particle optics (9 atoms, 240 k-points, 120-point k-mesh for the optics, 183 bands, k·p interpolation between the k-points): 3.1 min on 4 vCPUs (AMD EPYC)."]}}